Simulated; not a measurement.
{"formula": "Al8SbAs7", "space_group": "F-43m", "property": "core-level shift in X-ray photoemission", "of": {"line": "Al 2p", "reference": "aluminium, in space group 225"}, "method": {"name": "r²SCAN without spin–orbit coupling, with a core electron taken out of one atom in a supercell of 64 atoms, and the valence electrons relaxed (ΔSCF). Our own script subtracts the reference crystal's result", "program": "VASP 6.6.1, with our DFT code and pydefect 0.10.1 for a charged supercell's images", "known_error": "In our tests on 31 lines of mostly covalent crystals with a gap and no oxygen or halogen, it missed the measured shifts by 0.3 eV on average, usually too high, and by about 0.9 in diamond, AlN and ZnS, while in ionic oxides most shifts were about 1 eV too high."}, "notes": ["The hole leaves the supercell charged. The screening part includes a correction of +0.21 eV for its periodic images, with the electrons' permittivity of 8.5 that our DFT code gives in r²SCAN.", "Counted from the valence band's top, as the known error's measurements of such crystals are too, a shift tells as much of that top as of the atom's charge. Counted from the Fermi level, as most spectra are, the line would lie higher by up to that top's real distance from the conduction band. The top is r²SCAN's, whose error differs between kinds of state, so a small shift between two crystals with unlike tops may be the functional's.", "If the valence band's top is mainly of the p states of Sb, spin–orbit coupling would raise it, and the shift with it, by tenths of an eV.", "The sites of Al are numbered as the structure lists them, and a value without a site is the mean over its atoms.", "A positive shift is a higher binding energy than the reference's. The initial-state part is from the level's depth in the ground state, and the screening part is positive where the hole is screened less well than in the reference. Satellites, vibrations and surfaces are left out.", "The level's depth is from the crystal's own cell, and the screening part from two runs of the supercell with the same settings, with the hole and without. There the hole's atom is a species of its own, and the others may have softer PAW files.", "The reference was calculated at its measured structure.", "The remaining notes are on the crystal's structure and ground state.", "The gap in r²SCAN is typically 20 to 30% too narrow, by our tests.", "With spin–orbit coupling a gap in r²SCAN is usually too narrow, so it needn't be nearer the real one than the gap without."], "values": {"binding_energy_from_the_valence_band_top_eV": 72.84, "binding_energy_shift_eV": 0.14, "initial_state_part_eV": -0.47, "screening_part_eV": 0.61, "binding_energy_from_the_valence_band_top_by_site_eV": {"Al1": 72.64, "Al2": 73.04}, "binding_energy_shift_by_site_eV": {"Al1": -0.06, "Al2": 0.34}, "initial_state_part_by_site_eV": {"Al1": -0.65, "Al2": -0.29}, "screening_part_by_site_eV": {"Al1": 0.59, "Al2": 0.63}, "counted_from": "the valence band's top", "reference_counted_from": "the Fermi level"}, "structure": {"cell": {"a": 11.485}, "sites": [["Al", "16e", 0.13, 0.13, 0.13], ["Al", "16e", 0.6246, 0.6246, 0.6246], ["Sb", "4a", 0, 0, 0], ["As", "4b", 0.5, 0.5, 0.5], ["As", "24g", 0.5004, 0.25, 0.25]], "relaxed_in": "r²SCAN", "starting_structure": "an ordered model of a disordered alloy, made by putting other elements into a structure from the Materials Project or the Crystallography Open Database and relaxing it with the learned potential PET-OMat"}, "ground_state": {"method": "r²SCAN", "program": "our DFT code", "energy_above_hull_meV_per_atom": 20, "magnetic_order": "none"}, "run_times": {"this_property": ["Our DFT code, r²SCAN DFPT permittivity and Born charges with their ground state (16 atoms, 4×4×4 k-mesh, 4×4×4 k-mesh for the density and further k-points of its own for the field's response): 19 s on 16 vCPUs (AMD EPYC).", "pydefect, image-charge correction: 1 s on 4 vCPUs (AMD EPYC).", "Its runs, timed or not, include those on its reference."]}}